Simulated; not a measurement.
{"series": "Impurities in place of the oxide's cation in the middle of the oxide, in a stack of monoclinic HfO₂(010) between W(110) electrodes with 5.6 more O per nm², by the element", "what_changes": "the element", "about": "These values are gathered from the members' own records, and the series may have further members that aren't given here. A pair of members is compared in the methods that have both. The methods disagree on it if two put it in opposite orders, each by more than any stated margin, and it's otherwise too close to tell if one is within that margin. Signs are counted likewise. A percentage is null where the mean size is within the margin. Agreement between methods doesn't show that they're right.", "quantities": [{"quantity": "the formation energy at the electrode's Fermi level, with atoms from their elements, in eV", "methods_and_checks": ["Plane-wave PAW DFT, with waves that fade out about a cutoff of 510 eV and end at 561, a shifted 2×2×1 k-mesh and 0.2 eV of Gaussian smearing, extrapolated to none. The meta-GGA r²SCAN relaxed all the atoms, and so did the screened hybrid HSE06 for a defect that was put over 3.5 Å into the oxide. The other values, with the meta-GGA LAK's and the GGA PBEsol's, are single points on r²SCAN's structures. Each functional's last run had a search for lower electronic states, and a free spin unless a note says otherwise. A hybrid gives the oxide the widest gap of these, and is the least suited to the metal. Against 10 measured barriers for electrons, in stacks with stoichiometric interfaces, HSE06 was 1.34 eV off on average (42% of their size), mostly too low. That failed our check, as it did no better between like cases than predicting no change. Against 8 measured barriers for electrons, in stacks with oxidised interfaces, HSE06 was 0.80 eV off on average (25% of their size), mostly too low. That failed our check, as it did no better between like cases than predicting no change. A defect's shift of the barrier had the measured sign in 9 of 9 cases in HSE06, as a median over sites, though 7 of those medians were under 0.1 eV. No formation energy or size of a shift was checked. The cell is neutral, so any charge on the defect comes from the electrodes, whose Fermi level sets it. Every value is for this cell's 9.4 × 10¹³ defects per cm², with no correction to a lone defect. Inside the oxide that density favours smaller charges, lowers a positive defect's levels and raises a negative one's. No value has vibrations or temperature. The site lies 10.5 Å from the electrode's outer plane at interface 2, in the monoclinic HfO₂, where Hf163 had seven O."], "members": [{"member": "Al", "note": "Its charge state is −1 in HSE06, LAK and r²SCAN. In HSE06 the bonding also changed over 5 Å from the defect (W1–O238), which is particular to this model, and the bands' shifts include that dipole.", "HSE06": 2.51, "LAK": 2.34, "r²SCAN": 2.41}, {"member": "La", "note": "Its charge state is −1 in HSE06, LAK and r²SCAN. In HSE06 the bonding also changed over 5 Å from the defect (W1–O238), which is particular to this model, and the bands' shifts include that dipole.", "HSE06": 1.21, "LAK": 1.62, "r²SCAN": 1.24}], "agreement": {"margin": 0.05, "all methods": {"on_each_member's_sign": {"agree": 2, "disagree": 0}, "on_each_pair's_order": {"agree": 1, "disagree": 0}}, "LAK against HSE06": {"on_each_member's_sign": {"agree": 2, "disagree": 0}, "on_each_pair's_order": {"agree": 1, "disagree": 0}, "mean_difference": 0.12, "mean_absolute_difference_as_percent_of_the_mean_size": 15.6, "mean_absolute_difference_in_changes_between_members_as_percent_of_their_mean_size": 44.6}, "r²SCAN against HSE06": {"on_each_member's_sign": {"agree": 2, "disagree": 0}, "on_each_pair's_order": {"agree": 1, "disagree": 0}, "mean_difference": -0.035, "mean_absolute_difference_as_percent_of_the_mean_size": 3.5, "mean_absolute_difference_in_changes_between_members_as_percent_of_their_mean_size": 10.0}}}]}